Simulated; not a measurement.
{"formula": "Fe3Ir4Al8", "space_group": "Pm-3m", "property": "magnetic ground state among collinear orders", "method": {"name": "r²SCAN", "program": "dft", "known_error": "On metals of V to Ni other than oxides and halides in our tests, it told rightly whether a magnet has a net moment or is an antiferromagnet in 82 of 96, made strong magnets' net moments 14% too large on average, and gave moments to 13 of 22 that have no magnetic order. Its competing phases and elements may have used any of our builds. Put on one zero, their energies agreed within 0.13 meV per atom in nine of ten, but about one magnetic run in fifty ended in another state."}, "notes": ["The moments are spins alone, and a site's is that within a sphere whose radius is about 0.4 of its atom's shortest bond.", "The values with spin–orbit coupling rest on a further run, with no atom moved and the spins started along c. All the others leave it out.", "r²SCAN puts the magnetic metals Cr, Fe and Co too low in energy beside many of their compounds, so one that has been made can seem unstable, most of all where that element is among its competing phases.", "Plain r²SCAN's moments in the antiferromagnetic metals that we tested were about right where the measured ones are large, but 1 to 2 μB too high where those are about 2 μB or less. Plain r²SCAN also gives moments, small or large, to many metals that have no magnetic order."], "structure": {"cell": {"a": 5.86}, "sites": [["Fe", "3c", 0, 0.5, 0.5], ["Ir", "1b", 0.5, 0.5, 0.5], ["Ir", "3d", 0.5, 0, 0], ["Al", "8g", 0.252, 0.252, 0.252]], "relaxed_in": "r²SCAN", "starting_structure": "a guess, made by putting other elements into another crystal's structure, and relaxing or resizing it with learned potentials"}, "values": {"magnetic_order": "antiferromagnetic", "kind_of_order_is_decided_in_this_method": true, "net_moment_μB_per_formula_unit": 0.0, "site_moments_μB": {"Fe": [0.87, -0.87]}, "with_spin_orbit": {"sizes_of_spin_moments_μB": {"Fe": 0.86}}, "without_it_on_the_same_k_points": {"sizes_of_spin_moments_μB": {"Fe": 0.92}}}, "ground_state": {"method": "r²SCAN", "program": "dft", "energy_above_hull_meV_per_atom": 18}, "notes_on_the_results": {"notes": ["Spins are opposed in half of the Fe–Fe pairs at 4.14 Å and in all at 5.86 Å. The spins form alternating (111) layers, 3.4 Å apart.", "This is the lowest state found from seven collinear starts. With the two compared states relaxed and with the full k-points, this state lies 6.2 meV per Fe below the state without moments."]}}